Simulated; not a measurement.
{"guest": "S", "face": "NiSi(111)", "about": "S in place of Si, from the face inwards. That bears on whether it gathers at the face of a growing film of NiSi, or is buried in it. The face was cut from the crystal with a = 5.16, b = 3.36, c = 5.60 Å, with Ni and Si outermost.", "method": "Plane-wave PAW DFT in VASP 6.6.1, with its usual datasets at 450 eV. rev-vdW-DF2 made the structures, from the proposals of the learned potential PET-MAD. RPBE, BEEF-vdW and r²SCAN+rVV10 are single points on those, with all lengths scaled to each one's own lattice. The face is an ideal one, in a small cell with no other defect, and energies are electronic unless they say otherwise. The slab is Ni36Si40, 10.7 Å thick with its lowest 26 atoms held, in a cell of 0.77 nm² by 24.3 Å. Its k-mesh is 2×3 shifted for structures and 4×5 shifted for energies, which are extrapolated from a Gaussian smearing of 0.2 eV, and have a dipole correction. The slab's runs have no spin, and each state was tested for a magnet from one start in rev-vdW-DF2. As the clean slab relaxed, an atom moved by 0.33 Å from the ideal cut. Against rev-vdW-DF2's, lengths are +1.0% in RPBE, +0.5% in BEEF-vdW, -0.8% in r²SCAN+rVV10. The guest is counted from H2S less H2, in the gas, and the atom that it replaces from solid Si, which needn't be in equilibrium with this compound.", "search": "One Si atom was replaced in each of 4 of its planes. At each site, PET-MAD relaxed 32 starts up to 1.5 Å off the site, and DFT the lowest one or two that stayed within 2.4 Å of it and left the other atoms on theirs. Any structure in which whole planes of the film had slid was set aside, even if lower, since these values are for the unfaulted film. The guest may be lower between the atoms, on top of the face, or where a neighbour has filled the site, none of which is sought here, and nor is any barrier.", "known_errors": ["Our check against measurements, mostly quoted ones, had only lone atoms in pure metals, with no halogen and only two on a lattice site. It added the interstitials' zero-point energies. For the deepest H's energy against the enthalpy of solution in the bulk, in 14 cases (H), rev-vdW-DF2 was off by a mean 0.11 eV (24% of their mean size), and by 21% in the changes between them, which met our mark. The first figure is 42% in RPBE, 52% in BEEF-vdW and 23% in r²SCAN+rVV10. For the face's state against the deepest, beside the enthalpy of segregation, in 15 cases (C, S, Si and H), rev-vdW-DF2 was off by a mean 0.29 eV (23% of their mean size), and by 56% in the changes between them, which missed our mark. The first figure is 25% in RPBE, 25% in BEEF-vdW and 30% in r²SCAN+rVV10. Those on a lattice site were off by 0.70 eV (50%) and 0.75 eV (79%), against measurements that we had marked beforehand as weak.", "In random samples, the differences between a case's states and tops moved by a mean 0.01 eV (1% of their mean size) and at most 0.10 eV, in 174 cases, with two more k-points each way in rev-vdW-DF2. Lone atoms' formation energies then moved by a mean 0.01 eV (1% of their mean size) and at most 0.14 eV, in 171 cases. The Bader charges' grid wasn't tested.", "Our DFT code, a second code with its own datasets, differed on the energies between states and tops by a mean 0.02 eV (1% of their mean size) and at most 0.14 eV, in 122 cases, and in r²SCAN+rVV10 by a mean 0.02 eV (1% of their mean size) and at most 0.15 eV, in 122 cases. It didn't repeat the formation energies.", "On lattice sites, a larger slab moved those differences in rev-vdW-DF2 by a mean 0.11 eV (13% of their mean size) and at most 0.53 eV, in 18 cases, and the formation energies by a mean 0.09 eV (5% of their mean size) and at most 0.59 eV, in 20 cases.", "Between the atoms, a larger slab moved those differences in rev-vdW-DF2 by a mean 0.08 eV (4% of their mean size) and at most 0.37 eV, in 9 cases, and the formation energies by a mean 0.05 eV (4% of their mean size) and at most 0.20 eV, in 9 cases.", "With three times the starts, on the same potential, 1 of 119 states and 1 of 15 tops were new or over 0.05 eV lower."], "sites": [{"site_under_the_outermost_atoms_Å": 0.0, "the_guest_lies": "in the site", "formation_energy_eV": {"rev-vdW-DF2": -0.72, "RPBE": -0.21, "BEEF-vdW": -0.57, "r²SCAN+rVV10": -0.69, "range": "0.51 eV, 93% of their mean size", "signs": "agree"}, "energy_over_that_at_4.9_Å_eV": {"rev-vdW-DF2": -1.54, "RPBE": -1.64, "BEEF-vdW": -1.64, "r²SCAN+rVV10": -1.7, "range": "0.16 eV, 10% of their mean size", "signs": "agree"}, "in_rev-vdW-DF2": {"move_off_the_site_Å": 0.19, "height_over_the_clean_face's_outermost_atoms_Å": 0.12, "nearest_neighbours_Å": {"Ni": [2.24, 2.35, 2.35, 2.36], "Si": [2.68]}, "bader_charge_e": -0.52, "largest_move_of_a_film_atom_Å": 0.13, "it_and_its_neighbours_Å": "S 0.00 0.00 0.12; Ni 0.75 -2.00 -0.56; Ni -2.31 0.17 -0.25; Ni -0.51 1.50 -1.62; Ni 1.81 0.15 -1.38; Si -1.60 -2.03 -0.61"}}, {"site_under_the_outermost_atoms_Å": 0.3, "the_guest_lies": "in the site", "formation_energy_eV": {"rev-vdW-DF2": -0.54, "RPBE": -0.03, "BEEF-vdW": -0.4, "r²SCAN+rVV10": -0.49, "range": "0.51 eV, 140% of their mean size", "signs": "too near zero to tell"}, "energy_over_that_at_4.9_Å_eV": {"rev-vdW-DF2": -1.36, "RPBE": -1.46, "BEEF-vdW": -1.48, "r²SCAN+rVV10": -1.5, "range": "0.14 eV, 10% of their mean size", "signs": "agree"}, "in_rev-vdW-DF2": {"move_off_the_site_Å": 0.21, "height_over_the_clean_face's_outermost_atoms_Å": -0.12, "nearest_neighbours_Å": {"Ni": [2.16, 2.2, 2.47, 2.47]}, "bader_charge_e": -0.54, "largest_move_of_a_film_atom_Å": 0.17, "it_and_its_neighbours_Å": "S 0.00 0.00 -0.12; Ni -0.02 2.13 -0.52; Ni 2.09 0.63 -0.33; Ni -0.85 -1.80 -1.59; Ni 0.11 0.42 -2.56"}}, {"site_under_the_outermost_atoms_Å": 2.5, "the_guest_lies": "in the site", "formation_energy_eV": {"rev-vdW-DF2": 0.82, "RPBE": 1.45, "BEEF-vdW": 1.08, "r²SCAN+rVV10": 1.0, "range": "0.63 eV, 58% of their mean size", "signs": "agree"}, "energy_over_that_at_4.9_Å_eV": {"rev-vdW-DF2": 0.0, "RPBE": 0.02, "BEEF-vdW": 0.01, "r²SCAN+rVV10": -0.01, "range": "0.03 eV, of values near zero", "signs": "too near zero to tell"}, "in_rev-vdW-DF2": {"move_off_the_site_Å": 0.06, "height_over_the_clean_face's_outermost_atoms_Å": -2.49, "nearest_neighbours_Å": {"Ni": [2.19, 2.23, 2.32, 2.34, 2.35, 2.38]}, "bader_charge_e": -0.53, "largest_move_of_a_film_atom_Å": 0.11, "it_and_its_neighbours_Å": "S 0.00 0.00 -2.49; Ni -0.35 0.27 -0.35; Ni 1.66 0.11 -3.98; Ni 0.69 -2.16 -3.00; Ni -2.33 0.14 -2.61; Ni -0.67 1.49 -4.19; Ni 1.51 1.64 -1.68"}}, {"site_under_the_outermost_atoms_Å": 4.9, "the_guest_lies": "in the site", "formation_energy_eV": {"rev-vdW-DF2": 0.82, "RPBE": 1.43, "BEEF-vdW": 1.08, "r²SCAN+rVV10": 1.01, "range": "0.61 eV, 56% of their mean size", "signs": "agree"}, "in_rev-vdW-DF2": {"move_off_the_site_Å": 0.07, "height_over_the_clean_face's_outermost_atoms_Å": -4.96, "nearest_neighbours_Å": {"Ni": [2.22, 2.31, 2.33, 2.34, 2.36, 2.37]}, "bader_charge_e": -0.55, "largest_move_of_a_film_atom_Å": 0.1, "it_and_its_neighbours_Å": "S 0.00 0.00 -4.96; Ni 1.67 0.09 -6.42; Ni -0.19 0.27 -2.68; Ni 0.71 -2.17 -5.46; Ni -0.66 1.46 -6.68; Ni -2.35 0.10 -5.13; Ni 1.52 1.63 -4.18"}}], "run_times": ["rev-vdW-DF2 single points on a crystal at several volumes in VASP, 2 runs (2 to 8 atoms): 395 to 1,259 s each on 16 vCPUs (AMD EPYC).", "RPBE single points on a crystal at several volumes in VASP, 2 runs (2 to 8 atoms): 23 to 200 s each on 16 vCPUs (AMD EPYC).", "BEEF-vdW single points on a crystal at several volumes in VASP, 2 runs (2 to 8 atoms): 395 to 592 s each on 16 vCPUs (AMD EPYC).", "r²SCAN+rVV10 single points on a crystal at several volumes in VASP, 2 runs (2 to 8 atoms): 367 to 719 s each on 16 vCPUs (AMD EPYC).", "a search with the learned potential PET-MAD, 5 runs (76 atoms): 53 to 78 s each on 16 vCPUs (AMD EPYC).", "rev-vdW-DF2 relaxation of a slab in VASP, with the learned potential PET-MAD choosing the steps, 8 runs (76 atoms): 594 to 814 s each on 16 vCPUs (AMD EPYC, Intel Xeon).", "rev-vdW-DF2 single point on a slab in VASP, with Bader's charges by critic2, 6 runs (76 atoms): 728 to 939 s each on 16 vCPUs (AMD EPYC, Intel Xeon).", "RPBE, BEEF-vdW and r²SCAN+rVV10 single points on a slab in VASP, 5 runs (76 atoms): 2,723 to 4,546 s each on 16 vCPUs (AMD EPYC).", "rev-vdW-DF2 test for spin in VASP, 5 runs (76 atoms): 1,372 to 4,757 s each on 16 vCPUs (AMD EPYC, Intel Xeon).", "rev-vdW-DF2 relaxation of a molecule, and its single points in four functionals, in VASP, 2 runs (2 to 3 atoms): 132 to 206 s each on 16 vCPUs (AMD EPYC)."]}